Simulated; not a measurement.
{"formula": "TlBeMnS3", "space_group": "Cmcm", "property": "Bader charges", "method": {"name": "r²SCAN, with Bader's analysis of the density", "program": "our DFT code", "known_error": "In our tests on over 100 crystals, our DFT code's and VASP's mean charges of an element differed by 0.01 e in the median, and by about 0.3 e at most, in perchlorates, where our DFT code's match a calculation with all the electrons."}, "notes": ["Sites are numbered by element in the order of the structure's list, and are given only where an element's atoms differ by 0.05 e or more.", "A Bader charge is not an oxidation state: in a salt it's usually smaller, and in an alloy it also counts how the atoms share the space.", "Our own script averages the atoms' charges, and gives any maximum of the density on a bond between two like atoms of a non-metal or metalloid to those atoms.", "The values leave out spin–orbit coupling.", "The remaining notes are on the crystal's structure and ground state.", "r²SCAN can choose the wrong magnetic order, or give one to a crystal that really has none."], "caution": "The crystal's structure or ground state is in some doubt; see the notes after the results.", "values": {"mean_charges_e": {"Tl": 0.69, "Be": 1.67, "Mn": 1.35, "S": -1.24}, "charges_of_unlike_sites_e": {"S1": -1.43, "S2": -1.14}, "mean_basin_volumes_Å3": {"Tl": 29.1, "Be": 2.0, "Mn": 10.1, "S": 27.2}}, "structure": {"cell": {"a": 3.489, "b": 14.063, "c": 10.013}, "sites": [["Tl", "4c", 0, 0.2577, 0.25], ["Be", "4c", 0, 0.5251, 0.25], ["Mn", "4a", 0, 0, 0], ["S", "4c", 0, 0.9397, 0.25], ["S", "8f", 0, 0.3952, 0.5695]], "relaxed_in": "r²SCAN", "starting_structure": "a calculated one from the Open Quantum Materials Database"}, "ground_state": {"method": "r²SCAN", "program": "our DFT code", "energy_above_hull_meV_per_atom": 28, "magnetic_order": "antiferromagnetic"}, "notes_on_the_results": {"notes": ["The remaining notes are on the crystal's structure and ground state.", "Against the structure on which the magnetic orders were first compared, the lowest one's relaxation strains the crystal by up to 3.7% and shifts atoms by up to 0.15 Å.", "Without a U, the gap in r²SCAN of a compound with moments on an open d shell can be several times too narrow."]}, "run_times": {"this_property": ["Our DFT code, r²SCAN single point with Bader charges (24 atoms, 240 k-points, spin-polarised): 83 s on 16 vCPUs (Intel Xeon)."]}}